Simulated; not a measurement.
{"formula": "TaOI2", "space_group": "C2/m", "property": "Bader charges", "method": {"name": "r²SCAN+rVV10, with Bader's analysis of the density", "program": "our DFT code", "known_error": "In our tests on over 100 crystals, our DFT code's and VASP's mean charges of an element differed by 0.01 e in the median, and by about 0.3 e at most, in perchlorates, where our DFT code's match a calculation with all the electrons."}, "notes": ["Sites are numbered by element in the order of the structure's list, and are given only where an element's atoms differ by 0.05 e or more.", "A Bader charge is not an oxidation state: in a salt it's usually smaller, and in an alloy it also counts how the atoms share the space.", "Our own script averages the atoms' charges, and gives any maximum of the density on a bond between two like atoms of a non-metal or metalloid to those atoms.", "The values leave out spin–orbit coupling.", "The remaining notes are on the crystal's structure and ground state.", "The gap of a halide in r²SCAN+rVV10 is typically 25 to 35% too narrow, by our tests."], "structure": {"cell": {"a": 15.443, "b": 3.864, "c": 7.461, "beta": 105.29}, "sites": [["Ta", "4i", 0.0004, 0, 0.2945], ["O", "4i", 0.5007, 0, 0.2874], ["I", "4i", 0.1263, 0, 0.0679], ["I", "4i", 0.1547, 0, 0.5863]], "relaxed_in": "r²SCAN+rVV10", "starting_structure": "a measured one from the Crystallography Open Database"}, "values": {"mean_charges_e": {"Ta": 2.06, "O": -1.22, "I": -0.42}, "charges_of_unlike_sites_e": {"I1": -0.46, "I2": -0.38}, "mean_basin_volumes_Å3": {"Ta": 13.2, "O": 14.3, "I": 39.9}}, "ground_state": {"method": "r²SCAN+rVV10", "program": "our DFT code", "energy_above_hull_meV_per_atom": 0, "magnetic_order": "none"}, "run_times": {"this_property": ["Our DFT code, r²SCAN+rVV10 single point with Bader charges (8 atoms, 200 k-points): 30 s on 4 vCPUs (AMD EPYC)."]}}